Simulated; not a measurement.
{"formula": "Ba3BiIr2O9", "space_group": "C2/c", "property": "altermagnetism and spin splitting", "method": {"name": "r²SCAN", "program": "dft", "known_error": "Its classing of a given order agreed with a second analysis for all 137 antiferromagnets in our tests, so it is as sure as the calculated order and structure."}, "notes": ["These values belong to the calculated collinear order, which may well not be the real one, and another order would have others.", "The values leave out spin–orbit coupling.", "The remaining notes are on the crystal's structure and ground state.", "r²SCAN can choose the wrong magnetic order, or give one to a crystal that really has none."], "caution": "The crystal's structure or ground state is in some doubt; see the notes after the results.", "structure": {"cell": {"a": 5.988, "b": 10.214, "c": 14.777, "beta": 92.25}, "sites": [["Ba", "4e", 0, 0.0056, 0.25], ["Ba", "8f", 0.0077, 0.3338, 0.5931], ["Bi", "4a", 0, 0, 0], ["Ir", "8f", 0.0158, 0.3354, 0.1665], ["O", "4e", 0, 0.4931, 0.25], ["O", "8f", 0.0384, 0.1735, 0.0955], ["O", "8f", 0.1948, 0.4039, 0.4277], ["O", "8f", 0.232, 0.0928, 0.9], ["O", "8f", 0.2422, 0.2676, 0.2619]], "relaxed_in": "r²SCAN", "starting_structure": "a measured one from the Crystallography Open Database"}, "values": {"is_altermagnet": false, "largest_spin_moment_within_a_sphere_μB": 0.19}, "ground_state": {"method": "r²SCAN", "program": "dft", "energy_above_hull_meV_per_atom": 7, "magnetic_order": "antiferromagnetic"}, "notes_on_the_results": {"notes": ["In the calculated order, spins are parallel out to 5.92 Å, and opposed in all of the Ir–Ir pairs at 5.96 Å and in none at 5.99 Å. The real crystal's pattern can be another.", "It isn't an altermagnet, since an inversion takes one spin's atoms to the other's, which makes the two spins' bands the same at every k-point. None of the orders that were searched is one.", "The remaining notes are on the crystal's structure and ground state.", "In r²SCAN, a gap as narrow as this crystal's is often half the real one, or less."]}}